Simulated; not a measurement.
{"subject": "BP with Be on 3.12% of the B sites (1.3×10²¹ cm⁻³)", "series": ["Dopants on 3.12% of the B sites of BP (1.3×10²¹ cm⁻³)", "Be on B in BP"], "host": {"name": "BP", "space_group": "F-43m", "conventional_vectors_ang": {"a": [4.536, 0.0, 0.0], "b": [0.0, 4.536, 0.0], "c": [0.0, 0.0, 4.536]}, "about": "Its lattice was relaxed beforehand in our DFT code, with r²SCAN.", "conduction_edge_at": "0.82 of the way from Γ to X", "valence_edge_at": "Γ"}, "cell": {"about": "One neutral dopant in a periodic cell with the undoped lattice, so the dopants form an ordered array, all of them substitutional, with no pairs, clusters or compensating defects. It doesn't show whether so much can be dissolved, or how much of it would be active in a real sample. In particular, one neutral dopant can't form a negative DX centre by taking another's electron.", "formula": "B31P32Be", "nearest_dopants_apart_ang": 9.1, "vectors_ang": [[9.072, 0.0, 0.0], [0.0, 9.072, 0.0], [0.0, 0.0, 9.072]]}, "structure": {"method": "r²SCAN in VASP 6.6.1 (our patched build), on a k-mesh of 3×3×3, through Γ, with our own optimiser. PBEsol first relaxed 6 starts with no symmetry in a cell of 64 atoms: the dopant on its site, with its neighbours moved out or in, with a bond broken in either of two ways, and shaken. r²SCAN then relaxed the lowest few there, each with the symmetry that it nearly had, and the best once more with no symmetry and a bond stretched. A form with less symmetry is taken only if it's lower by about 0.03 eV. In r²SCAN, a dopant whose valence differs from the replaced atom's began with a moment, and unless one is given lost it, or was lower without it. A hybrid's own relaxation, which wasn't run, might trap a carrier that this leaves free.", "site": "B site, beside 4 P", "point_group": "-43m", "keeps_the_site's_symmetry": true, "dopant's_move_ang": 0.0, "bonds_ang": ["P 2.039", "P 2.039", "P 2.039", "P 2.039"], "the_replaced_atom's_bonds_ang": ["P 1.964", "P 1.964", "P 1.964", "P 1.964"], "atoms_near_the_dopant_ang": ["Be 0.000 0.000 0.000", "P -1.177 1.177 -1.177", "P -1.177 -1.177 1.177", "P 1.177 1.177 1.177", "P 1.177 -1.177 -1.177", "B 0.009 2.282 2.282", "B -0.009 2.282 -2.282", "B -0.009 -2.282 2.282", "B 0.009 -2.282 -2.282", "B 2.282 0.009 2.282", "B 2.282 -0.009 -2.282", "B 2.282 2.282 0.009", "B 2.282 -2.282 -0.009", "B -2.282 -0.009 2.282", "B -2.282 0.009 -2.282", "B -2.282 2.282 -0.009", "B -2.282 -2.282 0.009", "P -1.132 1.132 3.399", "P -1.132 3.399 1.132", "P -1.132 -3.399 -1.132", "P -1.132 -1.132 -3.399", "P 1.132 1.132 -3.399", "P 1.132 3.399 -1.132", "P 1.132 -3.399 1.132", "P 1.132 -1.132 3.399", "P 3.399 1.132 -1.132", "P 3.399 -1.132 1.132", "P -3.399 1.132 1.132", "P -3.399 -1.132 -1.132"]}, "lattice_strain": {"method": "r²SCAN in VASP 6.6.1 (our patched build): the doped cell's stress, less the undoped cell's and corrected for the plane waves' cutoff and the forces left on its atoms, over the host's stiffness. This is the strain that would free the cell, to first order, averaged over the dopant's orientations. It includes the free carriers' own effect. The bands below are at the undoped lattice, and the gap's further change is the undoped host's under this strain, in r²SCAN.", "known_error": "Against measured lattices, for 17 dopants in Si, Ge, diamond, GaAs, GaSb and two oxides, the median error in the strain over the dopants' density was 0.25 Å³, or 9%, with every sign right, which passed our check. In those oxides, Nb's in SrTiO₃ was 1% too large, and Sn's in In₂O₃ 37% too small. It has no layered host.", "mean_linear_strain_percent": 0.252, "linear_strain_over_the_dopants'_density_ang3": 1.88, "gap's_further_change_eV": 0.01}, "bands": {"method": "Each method is a self-consistent run in VASP 6.6.1 (our patched build) on the structure above, with a Gaussian smearing of 0.08 eV and no spin–orbit coupling. Our own script unfolds its orbitals by projecting them on the host's Bloch states. A doped cell's band edge is where most of the weight of the host's edge state has gone, so the dopant's own states may lie in the gap beyond it. Where the dopant splits degenerate states, an edge or valley is the mean of those that fold onto one k-point of the cell. Changes are from the same cell with no dopant, and an edge's own shift is against the mean potential at the cores of the host's atoms beyond the dopant's neighbours. A share on an atom is that of the weight within all the atoms' spheres. Carriers count as free where over half of their orbital (or 35%, if that gives a whole number of them) lies on the host's few states nearest the edge, or nearly all on its nearest dozen, and the edge itself holds some. Two filled orbitals that share one such state evenly count as one. The plane waves reach 330 eV, with the PAW files B_GW, Be_GW and P_GW. The undoped host's Fermi surface for that many carriers comes from fine k-meshes of its primitive cell, in the same method, at 0 K, and gives the rigid bands' values. The unfolded band's shift and slope at 4 pairs of k-points then give the values with the dopant, and those with the same carriers in a uniform background in its place. Those points lie away from the array's Bragg planes, on HSE06's surface for the nearest of 0.5, 1, 2 or 3 carriers in the cell. An ordered array also slows an orbital just by mixing in the host's states that it folds nearby, as a random alloy wouldn't. So the slope is divided by that which the same mixture of up to 14 of the nearest would have in the rigid bands. The Fermi level and the edges keep the array's repulsion between those states, except among nearly level ones, whose mean is taken. The optical mass is ne²/ε₀ωp², with ωp unscreened, so a measured plasma edge lies lower by about √ε∞. It has no enhancement by phonons. None of these functionals has the carriers' dynamical screening, which narrows a real doped crystal's gap, and only the hybrid has part of their exchange. The array folds host states near the valence edge onto each other, and the dopant's self-consistent potential mixes them. The scattering potential is the root-mean-square matrix element between those that first become nearly level, about 0.43 eV from the edge and 0.69 Å⁻¹ apart, times the cell's volume. Where a second band is nearly level at the same wavevector, the mean includes the element with it too, which may be zero by symmetry. In the Born approximation the rate of scattering between them goes as its square. It isn't a mobility, and says nothing of scattering between other states. It's left out where the dopant mixes them strongly with further levels.", "known_error": "The masses missed our check against measured plasma energies: for 10 pairs of host and dopant, HSE06's median error was 32%, and the meta-GGAs' 19 to 34%. In HSE06, Mo in In₂O₃ got no mass, and counts as a miss. P in Ge was within 1%, Sn in In₂O₃ about 10% too light, C in GaAs 45% too heavy, and Nb in SrTiO₃ 65% too light. Two labs' masses for Al in ZnO themselves differ by a factor of 1.8. The rise of the absorption edge, or of the Fermi level over the valence edge, missed our check: for 10 donors in oxides and GaN, HSE06's was always above the measured one, by a median of 0.24 eV, or 82%, and the meta-GGAs' by 0.23 to 0.29 eV. It had the right order in 39 of the 41 pairs of one lab's samples that differ by over 0.05 eV. The gap's narrowing by carriers missed our check: for Si in β-Ga₂O₃ and Zn in GaAs, HSE06 gave only about 12% of that inferred from measurements, and the meta-GGAs about 5%. In our tests on F in ZnO and Al in Si, a cutoff of 620 eV with finer grids moved the meta-GGAs' change of gap, Fermi level and mass by at most 1%. For Al in 54 atoms of Si, a finer k-mesh moved HSE06's by 3%, 1% and under 1%. The array's shape matters. For 147 dopants in two shapes of cell, scaled to one concentration, r²SCAN's change of gap differed by a median of 0.012 eV (28% of it), and for one in ten by over 0.04 eV, or more than its own size. Between two shapes of cell, for 120 donors and acceptors in r²SCAN, the dopant's effect on the Fermi level differed by a median of 0.006 eV (2% of its depth), and for one in ten by over 0.04 eV (9%). Its effect on the mass differed by under 4% of the mass for nine in ten.", "HSE06, a screened hybrid": {"k_mesh": "2×2×2, shifted off Γ", "spin": "It was run without spin.", "outcome": "Each dopant gives 1 free hole to the host's valence band, or 1.3×10²¹ cm⁻³.", "undoped_gap_eV": 1.961, "gap_change_eV": -0.11, "conduction_edge": {"shift_eV": 0.089, "weight_kept_percent": 98, "on_the_dopant_percent": 0.8}, "valence_edge": {"shift_eV": 0.198, "weight_kept_percent": 94, "on_the_dopant_percent": 2.9}, "free_holes": {"with_the_dopant": {"fermi_level_below_the_valence_edge_eV": 0.347, "fermi_level_below_the_conduction_edge_eV": 2.199, "optical_mass_in_electron_masses": 0.414, "unscreened_plasma_energy_eV": 2.11}, "undoped_in_a_uniform_background": {"gap_change_eV": -0.018, "fermi_level_below_the_valence_edge_eV": 0.365, "optical_mass_in_electron_masses": 0.407, "unscreened_plasma_energy_eV": 2.13}, "undoped_with_rigid_bands": {"fermi_level_below_the_valence_edge_eV": 0.357, "optical_mass_in_electron_masses": 0.41, "unscreened_plasma_energy_eV": 2.12, "states_at_the_fermi_level_per_eV_cm3": 5.8e+21}}, "band_at_the_fermi_surface": {"slope_over_the_undoped_band's": 0.99, "at_each_pair_of_k_points": [0.99, 0.99, 0.99, 0.99], "with_only_the_seven_nearest_put_down_to_the_array": 0.97, "with_the_array's_own_slowing": 0.95, "weight_kept_percent": 90, "on_the_dopant_percent": 3.6, "mostly_in_its_shell": "p", "on_the_replaced_atom_when_undoped_percent": 1.4}, "scattering_potential_for_holes_eV_ang3": 63.0}, "r²SCAN, a meta-GGA": {"k_mesh": "6×6×6, shifted off Γ", "spin": "It was run without spin.", "outcome": "Each dopant gives 1 free hole to the host's valence band, or 1.3×10²¹ cm⁻³.", "undoped_gap_eV": 1.411, "gap_change_eV": -0.069, "conduction_edge": {"shift_eV": 0.092, "weight_kept_percent": 98, "on_the_dopant_percent": 0.8}, "valence_edge": {"shift_eV": 0.161, "weight_kept_percent": 94, "on_the_dopant_percent": 2.9}, "free_holes": {"with_the_dopant": {"fermi_level_below_the_valence_edge_eV": 0.34, "fermi_level_below_the_conduction_edge_eV": 1.682, "optical_mass_in_electron_masses": 0.42, "unscreened_plasma_energy_eV": 2.1}, "undoped_in_a_uniform_background": {"gap_change_eV": 0.02, "fermi_level_below_the_valence_edge_eV": 0.357, "optical_mass_in_electron_masses": 0.412, "unscreened_plasma_energy_eV": 2.12}, "undoped_with_rigid_bands": {"fermi_level_below_the_valence_edge_eV": 0.357, "optical_mass_in_electron_masses": 0.411, "unscreened_plasma_energy_eV": 2.12, "states_at_the_fermi_level_per_eV_cm3": 5.9e+21}, "rigid_bands'_change_with_spin_orbit_coupling": {"fermi_level's_depth_eV": 0.014, "optical_mass_percent": 1}}, "band_at_the_fermi_surface": {"slope_over_the_undoped_band's": 0.98, "at_each_pair_of_k_points": [0.98, 0.98, 0.97, 0.98], "with_only_the_seven_nearest_put_down_to_the_array": 0.96, "with_the_array's_own_slowing": 0.94, "weight_kept_percent": 90, "on_the_dopant_percent": 3.6, "mostly_in_its_shell": "p", "on_the_replaced_atom_when_undoped_percent": 1.4}, "scattering_potential_for_holes_eV_ang3": 60.0}, "TASK, a meta-GGA made for band gaps": {"k_mesh": "6×6×6, shifted off Γ", "spin": "It was run without spin.", "outcome": "Each dopant gives 1 free hole to the host's valence band, or 1.3×10²¹ cm⁻³.", "undoped_gap_eV": 1.479, "gap_change_eV": -0.068, "conduction_edge": {"shift_eV": 0.099, "weight_kept_percent": 98, "on_the_dopant_percent": 0.7, "split_between": [{"shift_eV": 0.085, "weight_percent": 88}, {"shift_eV": 0.232, "weight_percent": 10}]}, "valence_edge": {"shift_eV": 0.167, "weight_kept_percent": 95, "on_the_dopant_percent": 2.6}, "free_holes": {"with_the_dopant": {"fermi_level_below_the_valence_edge_eV": 0.387, "fermi_level_below_the_conduction_edge_eV": 1.799, "optical_mass_in_electron_masses": 0.377, "unscreened_plasma_energy_eV": 2.21}, "undoped_in_a_uniform_background": {"gap_change_eV": 0.02, "fermi_level_below_the_valence_edge_eV": 0.404, "optical_mass_in_electron_masses": 0.37, "unscreened_plasma_energy_eV": 2.23}, "undoped_with_rigid_bands": {"fermi_level_below_the_valence_edge_eV": 0.405, "optical_mass_in_electron_masses": 0.37, "unscreened_plasma_energy_eV": 2.24, "states_at_the_fermi_level_per_eV_cm3": 5.2e+21}}, "band_at_the_fermi_surface": {"slope_over_the_undoped_band's": 0.98, "at_each_pair_of_k_points": [0.98, 0.98, 0.98, 0.98], "with_only_the_seven_nearest_put_down_to_the_array": 0.96, "with_the_array's_own_slowing": 0.95, "weight_kept_percent": 91, "on_the_dopant_percent": 3.2, "mostly_in_its_shell": "p", "on_the_replaced_atom_when_undoped_percent": 1.3}, "scattering_potential_for_holes_eV_ang3": 62.0}, "LAK, a meta-GGA made for gaps and bonding": {"k_mesh": "6×6×6, shifted off Γ", "spin": "It was run without spin.", "outcome": "Each dopant gives 1 free hole to the host's valence band, or 1.3×10²¹ cm⁻³.", "undoped_gap_eV": 1.767, "gap_change_eV": -0.077, "conduction_edge": {"shift_eV": 0.094, "weight_kept_percent": 98, "on_the_dopant_percent": 0.7, "split_between": [{"shift_eV": 0.082, "weight_percent": 89}, {"shift_eV": 0.207, "weight_percent": 9}]}, "valence_edge": {"shift_eV": 0.171, "weight_kept_percent": 94, "on_the_dopant_percent": 3.1}, "free_holes": {"with_the_dopant": {"fermi_level_below_the_valence_edge_eV": 0.341, "fermi_level_below_the_conduction_edge_eV": 2.03, "optical_mass_in_electron_masses": 0.425, "unscreened_plasma_energy_eV": 2.09}, "undoped_in_a_uniform_background": {"gap_change_eV": 0.021, "fermi_level_below_the_valence_edge_eV": 0.359, "optical_mass_in_electron_masses": 0.415, "unscreened_plasma_energy_eV": 2.11}, "undoped_with_rigid_bands": {"fermi_level_below_the_valence_edge_eV": 0.36, "optical_mass_in_electron_masses": 0.414, "unscreened_plasma_energy_eV": 2.11, "states_at_the_fermi_level_per_eV_cm3": 5.9e+21}}, "band_at_the_fermi_surface": {"slope_over_the_undoped_band's": 0.98, "at_each_pair_of_k_points": [0.98, 0.98, 0.97, 0.98], "with_only_the_seven_nearest_put_down_to_the_array": 0.95, "with_the_array's_own_slowing": 0.93, "weight_kept_percent": 89, "on_the_dopant_percent": 3.9, "mostly_in_its_shell": "p", "on_the_replaced_atom_when_undoped_percent": 1.4}, "scattering_potential_for_holes_eV_ang3": 64.0}, "agreement": "The methods agree on the number of free carriers. At the undoped lattice the gap narrows in HSE06, r²SCAN, TASK and LAK. Against the rigid bands', the optical mass changes by no more than 8% in HSE06, r²SCAN, TASK and LAK."}, "run_times": ["PBEsol relaxation of a doped cell in VASP, 6 runs (64 atoms): 103 to 218 s each on 8 vCPUs (AMD EPYC, Intel Xeon).", "r²SCAN relaxation of a doped cell in VASP (64 atoms): 201 s on 16 vCPUs (AMD EPYC).", "r²SCAN relaxation of a doped cell in VASP (64 atoms): 444 s on 32 vCPUs (Intel Xeon).", "r²SCAN bands of the doped cell in VASP (64 atoms): 296 s on 16 vCPUs (AMD EPYC).", "r²SCAN stress of the doped cell in VASP (64 atoms): 545 s on 8 vCPUs (AMD EPYC).", "r²SCAN stress of the undoped cell in VASP (64 atoms): 683 s on 8 vCPUs (AMD EPYC).", "r²SCAN bands of the undoped cell in VASP (64 atoms): 321 s on 16 vCPUs (AMD EPYC).", "r²SCAN bands of the undoped cell with carriers in a uniform background in VASP (64 atoms): 417 s on 16 vCPUs (Intel Xeon).", "TASK bands of the doped cell in VASP (64 atoms): 637 s on 16 vCPUs (Intel Xeon).", "TASK bands of the undoped cell in VASP (64 atoms): 522 s on 16 vCPUs (AMD EPYC).", "TASK bands of the undoped cell with carriers in a uniform background in VASP (64 atoms): 349 s on 16 vCPUs (AMD EPYC).", "LAK bands of the doped cell in VASP (64 atoms): 666 s on 16 vCPUs (Intel Xeon).", "LAK bands of the undoped cell in VASP (64 atoms): 390 s on 16 vCPUs (AMD EPYC).", "LAK bands of the undoped cell with carriers in a uniform background in VASP (64 atoms): 523 s on 16 vCPUs (AMD EPYC).", "HSE06 bands of the doped cell in VASP (64 atoms): 580 s on 32 vCPUs (Intel Xeon).", "HSE06 bands of the undoped cell in VASP (64 atoms): 664 s on 32 vCPUs (AMD EPYC).", "HSE06 bands of the undoped cell with carriers in a uniform background in VASP (64 atoms): 676 s on 32 vCPUs (AMD EPYC)."]}